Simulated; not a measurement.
{"formula": "Mg6CrN5", "space_group": "P6_3/mcm", "property": "electric field gradients and quadrupole couplings", "method": {"name": "r²SCAN", "program": "dft", "known_error": "In our tests on 74 crystals, none a known magnet or with a U, 83 quadrupole couplings lay typically 10% from the measured ones, but small ones can be far off, and in four salts with nearly degenerate d orbitals Fe's Mössbauer splittings were mostly 1.6 to 3 times too large."}, "notes": ["The gradients are for atoms at rest. Vzz is the tensor's principal value of largest size. A coupling is the size of eQVzz/h, for the isotope's tabulated quadrupole moment Q (Stone, IAEA, INDC(NDS)-0833, 2021). A site's number counts its element's sites in the structure's order.", "The remaining notes are on the crystal's structure and ground state.", "r²SCAN can choose the wrong magnetic order, or give one to a crystal that really has none."], "caution": "Some of these results are doubtful; see the notes after them.", "structure": {"cell": {"a": 5.609, "c": 10.882}, "sites": [["Mg", "12k", 0.4082, 0, 0.1155], ["Cr", "2a", 0, 0, 0.25], ["N", "4d", "1/3", "2/3", 0], ["N", "6g", 0.6886, 0, 0.25]], "relaxed_in": "r²SCAN", "starting_structure": "a guess, made by putting other elements into a known structure and scaling its cell"}, "values": {"sites": {"Mg": {"Vzz_1e21_V_per_m2": 1.74, "asymmetry": 0.45, "isotope": "25Mg", "quadrupole_coupling_size_MHz": 8.36, "highest_NQR_line_MHz": 2.42}, "Cr": {"Vzz_1e21_V_per_m2": 8.48, "asymmetry": 0.77, "isotope": "53Cr", "quadrupole_coupling_size_MHz": 30.7, "highest_NQR_line_MHz": 16.8}, "N1": {"Vzz_1e21_V_per_m2": -0.152, "asymmetry": 0.91, "Vzz_axis": "at 24° to its shortest bond (to Mg)", "isotope": "14N", "quadrupole_coupling_size_MHz": 0.075, "highest_NQR_line_MHz": 0.074}, "N2": {"Vzz_1e21_V_per_m2": -3.86, "asymmetry": 0.48, "Vzz_axis": "at right angles to c (towards a neighbouring Cr)", "isotope": "14N", "quadrupole_coupling_size_MHz": 1.91, "highest_NQR_line_MHz": 1.66}}}, "ground_state": {"method": "r²SCAN", "program": "dft", "energy_above_hull_meV_per_atom": 127, "magnetic_order": "antiferromagnetic"}, "notes_on_the_results": {"notes": ["By Löwdin's projections, N1's p orbital along the axis of Vzz holds 1.71 electrons, and the two across it 1.71 each on average; N2's p orbital along the axis of Vzz holds 1.57 electrons, and the two across it 1.51 each on average. These counts move charge from anions to cations, so they compare only between sites with like neighbours, and to about 0.03 electron. In our tests an imbalance of under 0.2 electron followed the gradient poorly.", "The gradients are those of the magnetic state, whose order, uneven filling of the orbitals or slight distortion can give a site a gradient or an asymmetry that the structure's symmetry forbids. Where it makes a site's atoms differ, the largest is given. Vzz runs from −3.86 to −1.71 at N2 and from +1.45 to +1.74 at Mg. An NQR line leaves out the hyperfine field of that order, which would split it.", "Where the asymmetry is near 1, Vzz's sign and axis say little.", "The remaining notes are on the crystal's structure and ground state.", "A distortion to a lower symmetry shifts atoms by up to 0.07 Å, which is averaged out in the structure that is given.", "Without a U, the gap in r²SCAN of a compound with moments on an open d shell can be several times too narrow."]}, "run_times": {"this_property": ["r²SCAN single point with electric field gradients (24 atoms, 144 k-points, spin-polarised): 40 s on 16 vCPUs (AMD EPYC).", "r²SCAN single point (24 atoms, 144 k-points, spin-polarised): 43 s on 16 vCPUs (AMD EPYC).", "Together these used 22 vCPU-minutes."]}}